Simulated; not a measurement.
{"what": "Modifying a surface, as before an etch: added O, on bare Nb(110)", "coverage": "1 O atom in the cell, which is 1.1 per nm², or 1/12 for each (1×1) cell of the unreconstructed face", "series": "The coverage changes, through 1, 3, 4, 6, 9, 12, 18 and 24 in the cell.", "method": "Plane-wave PAW DFT in our DFT code, with a smooth cutoff centred on 570 eV, a shifted 3×4 mesh, a dipole correction, and Gaussian smearing of 0.2 eV, extrapolated to zero. Slabs and gases were relaxed in r²SCAN+rVV10. RPBE and rev-vdW-DF2 are single points on the r²SCAN+rVV10 structures and lattice, and of those only rev-vdW-DF2 has dispersion. The cell keeps the untreated lattice, so a modified layer can be strained. Energies have no zero-point, thermal or spin–orbit terms, and none is a barrier. Each slab's energy had a search for lower electronic states, spin-polarised ones included. Each gas is the lowest of a few shapes, in each functional's own lowest spin, which needn't be the measured ground state.", "starting_surface": "Nb₆₀, over 92.1 Å². The slab was cut from the bulk crystal, with 5 atomic layers. The lowest 2 are held at the bulk's places.", "search": "Basin hopping with short anneals, on the learned potentials PET-MAD-XS and PET-MAD-S (1.6), which have no spin, tried 6,225 structures, with the added atoms on the surface, in its bonds and beneath it. The lowest structures with other added elements were also tried here, first on a learned potential. The surface's own atoms could move, but none was added or lost. A structure didn't count if a molecule had come off, if two like added atoms had bonded, if one lay among the held atoms, or if it stood over 6 Å above the starting top. DFT calculated 3 of them and relaxed 3, with PET-MAD-S choosing the optimiser's steps. DFT ranked them without spin, apart from the few that had a search for lower states. The lowest in this cell needn't be the real surface's form, nor one that it can reach.", "known_errors": "This kind's check against measurements passed for structures, and missed for energies and levels. In r²SCAN+rVV10, 25 bond lengths of adatoms on metals, Si and Ge were off by a mean 1.3% (0.03 Å), and the commonest site was right in all 30 layers, though for I on Ni(100) the lowest structure was a rebuilt one, and not the measured overlayer. It overbound H, O, Cl and I on metals by a mean 12% of the bond to the free atom (0.41 eV in 14 cases, against a mark of 8%), and by 28% in the four with a halogen. On those 14, rev-vdW-DF2 erred by 12% and RPBE by 5%. They take the lowest calculated coverage, which can be below the measured one. In r²SCAN+rVV10, eight changes of a work function, ionisation energy or electron affinity were off by a mean 38% (0.51 eV, against a mark of 25%), and 11 of 12 measured signs were right. The largest error was 87% (2.6 eV), for O on diamond, where the search found a rebuilt layer that the real surface needn't have. Against nine measured enthalpies of reactions among main-group gases, the bare electronic energies were off by a mean 2% (0.16 eV) in r²SCAN+rVV10, 8% in RPBE, 5% in rev-vdW-DF2 and 2% in HSE06. Against four of tungsten's fluorides, which also lack spin–orbit coupling, r²SCAN+rVV10 overbound by a mean 7% (0.9 eV). Removal energies haven't been checked against measurements, and aren't etch rates. They can jump by several eV between coverages, with how well the hole heals. Of about 1,600 whose remaining atoms another calculation also reached, a fifth were over 10% lower with the rest in its lowest known form. RPBE's removal energies can be far below the others'. In one test each on Si, TiN and HfO₂, relaxing the slabs in RPBE at its own volume raised them by 1, 5 and 19% (up to 0.65 eV), which closed under a fifth of that difference. A second search, twice as hard and from another seed, ended over 0.05 eV a cell above or below the first in 3 of 78 plain overlayers, and in 33 of 76 rebuilt layers. Those 33 differed by a median 3% of the mean reaction energy (0.04 eV), and four by over 10%. On the same structures and one k-point, VASP differed from our DFT code by a mean 0.7% in both 173 reaction energies (0.01 eV) and 100 removal energies (0.03 eV).", "lowest_structure_in_r²SCAN+rVV10": "The added atoms lie on the surface, and break none of its back bonds.", "reaction_energies_eV (negative is downhill)": [{"reaction": "1/2 O₂(g) → O(surface)", "mean_from_the_starting_surface": {"r²SCAN+rVV10": -5.16, "RPBE": -4.42, "rev-vdW-DF2": -4.87}, "methods_on_its_sign": "they agree"}, {"reaction": "O(g) → O(surface)", "mean_from_the_starting_surface": {"r²SCAN+rVV10": -7.99, "RPBE": -7.31, "rev-vdW-DF2": -7.96}, "methods_on_its_sign": "they agree"}, {"reaction": "H₂O(g) → O(surface) + H₂(g)", "mean_from_the_starting_surface": {"r²SCAN+rVV10": -2.68, "RPBE": -2.06, "rev-vdW-DF2": -2.45}, "methods_on_its_sign": "they agree"}], "taking_off_an_atom": {"about": "The energy to take one atom of the surface into the gas, alone or with ligands from within 5 Å. PET-MAD-S ranked up to 12 unlike atoms that have enough within that reach, mostly with only their own and the nearest others, and DFT relaxed what the easiest of those left behind. That had no further search, so each value is an upper bound on its reaction's energy in this cell. A lone atom was taken from a modified site. Bonds and moves are net changes, since a like atom can drop into the hole. Only these products were tried.", "from_this_surface": [{"leaves_as": "Nb(g)", "its_unpaired_electrons_in_r²SCAN+rVV10": 5, "energy_eV": {"r²SCAN+rVV10": 7.81, "RPBE": 7.28, "rev-vdW-DF2": 8.35}, "methods_on_the_sign": "they agree", "bonds_cut": {"Nb–Nb": 6, "Nb–O": 1}, "net_bonds_gained_by_the_rest": {"Nb–O": 1}, "atoms_tried": 2, "largest_move_of_the_rest_Å": 1.36}], "from_the_starting_surface": [{"leaves_as": "Nb(g)", "its_unpaired_electrons_in_r²SCAN+rVV10": 5, "energy_eV": {"r²SCAN+rVV10": 8.08, "RPBE": 7.62, "rev-vdW-DF2": 8.63}, "methods_on_the_sign": "they agree", "bonds_cut": {"Nb–Nb": 6}, "atoms_tried": 2, "largest_move_of_the_rest_Å": 0.13}]}, "the_modified_layer": {"about": "All in r²SCAN+rVV10, as means over each group. For the surface's own atoms, two numbers are the values before and after the modification. Bonds are judged by distance. A back bond joins two of the starting surface's atoms, other than H and terminal groups, and counts as broken once it's 25% longer or another atom has gone into it. ICOHP (more negative for a stronger covalent bond, and not a bond energy) and the bond order ICOBI come from our DFT code's own, still provisional projection, and compare only between bonds of the same elements. Bader's charges are left out where their basins are in doubt. Löwdin's depend on the projection, and show only trends.", "added_atoms": [{"atoms": "1 O, bonded to 3 Nb", "height_over_those_Å": 1.06, "Bader_charge_e": -1.24, "Löwdin_charge_e": -0.64, "O–Nb": {"length_Å": 2.051, "range_Å": [2.03, 2.1], "ICOHP_eV": -4.37, "ICOBI": 0.59}}], "lowest_and_highest_added_atom_over_the_starting_top_Å": [1.15, 1.15], "mean_distance_to_the_nearest_like_added_atom_Å": {"O": 9.32}, "the_surface's_atoms": [{"atoms": "3 Nb, bonded to 1 O of the added atoms", "rise_Å": 0.09, "Bader_charge_e": [-0.1, 0.37], "change_of_Löwdin_charge_e": 0.28, "back_bonds_an_atom": {"before": 6.0, "kept": 6.0}, "kept_back_bonds": {"to": "Nb", "length_Å": [2.827, 2.884], "ICOHP_eV": [-2.13, -1.82], "ICOBI": [0.602, 0.503]}}], "broken_back_bonds_in_the_cell": 0}, "levels_eV": {"work_function_before_and_after": {"r²SCAN+rVV10": [4.69, 4.6], "RPBE": [4.38, 4.31], "rev-vdW-DF2": [4.72, 4.67]}, "its_change": {"r²SCAN+rVV10": -0.09, "RPBE": -0.08, "rev-vdW-DF2": -0.05}}, "other_structures": {"others_that_r²SCAN+rVV10_relaxed_to_within_0.01_to_0.2_eV_a_cell": 1, "some_with_other_sites_or_bonds (which needn't be the next lowest)": [{"r²SCAN+rVV10_energy_above_this_one_eV_a_cell": 0.05, "added_atoms": "1 O bonded to 5 Nb. Broken bonds of the surface's own: 0."}, {"r²SCAN+rVV10_energy_above_this_one_eV_a_cell": 0.77, "added_atoms": "1 O bonded to 6 Nb, with at least one of those over 0.6 Å above it. Broken bonds of the surface's own: 0."}]}, "structure": {"about": "Relaxed in r²SCAN+rVV10, in Cartesian Å, and without its 36 deepest atoms.", "cell": [[10.925, 0.0, 0.0], [-3.973, 8.427, 0.0], [0.0, 0.0, 29.0]], "added": ["O 2.65 2.10 12.37"], "others": ["Nb 1.88 3.74 11.31", "Nb 4.38 2.13 11.31", "Nb 1.53 0.79 11.31", "Nb 2.47 6.44 11.26", "Nb -0.58 5.00 11.26", "Nb 7.01 0.67 11.23", "Nb 7.94 6.26 11.23", "Nb 0.01 7.72 11.22", "Nb 5.52 7.69 11.21", "Nb 7.45 3.44 11.21", "Nb 9.93 2.12 11.18", "Nb 4.96 4.93 11.18", "Nb 3.46 4.24 9.02", "Nb 0.48 2.84 9.01", "Nb 2.96 1.45 9.01", "Nb -1.50 7.05 9.00", "Nb 5.45 0.02 9.00", "Nb 0.98 5.66 8.99", "Nb 5.97 2.80 8.99", "Nb 6.95 8.42 8.99", "Nb 3.98 7.02 8.97", "Nb 8.93 4.20 8.97", "Nb 6.46 5.59 8.96", "Nb 8.46 1.38 8.96"]}, "run_times": ["r²SCAN+rVV10 relaxation of the starting surface in our DFT code, with other functionals' single points (60 atoms): 4,044 s on 16 vCPUs (Intel Xeon).", "r²SCAN+rVV10 relaxations of a gas in our DFT code, with other functionals' single points, 5 runs (1 to 3 atoms): 29 to 966 s each on 8 vCPUs (AMD EPYC).", "relaxations with the treatment undone, on the learned potential PET-MAD-S (1.6): 14 s on 32 vCPUs (AMD EPYC).", "r²SCAN+rVV10 relaxations of the surfaces that products leave behind, in our DFT code, with other functionals' single points, 2 runs (59 to 60 atoms): 915 to 1,583 s each on 32 vCPUs (AMD EPYC, Intel Xeon).", "basin hopping on the learned potentials PET-MAD-XS and PET-MAD-S (1.6), 2 runs (61 atoms): 500 to 537 s each on 16 vCPUs (AMD EPYC).", "r²SCAN+rVV10 relaxations of a coverage's candidates in our DFT code, with other functionals' single points (61 atoms): 6,724 s on 32 vCPUs (Intel Xeon).", "relaxations with a learned potential, and not DFT, 2 runs (61 atoms): 1 s each on one shared H100."]}